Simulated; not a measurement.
{"formula": "Tl4Nd3TmS8", "space_group": "R-3m", "property": "effective masses", "method": {"name": "r²SCAN+rVV10 without spin–orbit coupling or phonons, as the bare bands' conductivity masses, averaged over each edge's carriers at 300 K", "program": "Our DFT code and BoltzTraP2 26.3.1", "known_error": "We have no test with 4f electrons in the core, and in our tests against HSE06 with spin–orbit coupling, r²SCAN's mean masses were 8% off for the electrons of 12 semiconductors and 13% off for the holes of nine, which were mostly too light."}, "notes": ["A carrier's mass is the harmonic mean over directions.", "The distance to the next band is the least at one k-point, among the states within 0.1 eV of the edge.", "Real 4f levels, which are left out, can lie within the gap, and then take the place of a band edge.", "The calculated cell is nearly 4 copies of a smaller one. That folds the bands, so the next band can be the same one, brought from another wavevector.", "The remaining notes are on the crystal's structure and ground state.", "Nd and Tm are calculated as trivalent, with their 4f electrons held in the core, so those moments and levels are left out. Their PAW files are pslibrary's, regenerated with an added f projector that was set by agreement with VASP.", "Tm's empty 4f level may really lie below the conduction band, and narrow the gap.", "The gap in r²SCAN+rVV10 is typically 20 to 30% too narrow, by our tests.", "The ground state's values with spin–orbit coupling are our DFT code's without it, plus the changes that VASP finds in r²SCAN, since our DFT code can't add it with our PAW files that hold 4f electrons in the core."], "values": {"electron_mass_mₑ": 0.91, "electron_masses_by_direction_mₑ": {"in the ab plane": 0.63, "along c": 8.3}, "electron_density_of_states_mass_mₑ": 1.3, "effective_density_of_conduction_states_at_300_K_per_cm3": 3.6e+19, "distance_to_the_next_conduction_band_eV": 0.15, "hole_mass_mₑ": 0.36, "hole_masses_by_direction_mₑ": {"in the ab plane": 0.53, "along c": 0.22}, "hole_density_of_states_mass_mₑ": 0.38, "effective_density_of_valence_states_at_300_K_per_cm3": 5.8e+18, "distance_to_the_next_valence_band_eV": 0.6}, "structure": {"cell": {"a": 8.182, "c": 22.32}, "sites": [["Tl", "3a", 0, 0, 0], ["Tl", "9e", 0.5, 0, 0], ["Nd", "9d", 0.5, 0, 0.5], ["Tm", "3b", 0, 0, 0.5], ["S", "6c", 0, 0, 0.2363], ["S", "18h", 0.1609, 0.8391, 0.5677]], "relaxed_in": "r²SCAN+rVV10", "starting_structure": "a calculated one from the Alexandria database"}, "ground_state": {"method": "r²SCAN+rVV10", "program": "our DFT code", "energy_above_hull_meV_per_atom": 8, "magnetic_order_without_4f_moments": "none"}, "run_times": {"this_property": ["Our DFT code, r²SCAN+rVV10 single point with band energies, 6 runs (16 atoms, 25 k-points): from 7 s (bands at 19 k-points) to 28 s (bands at 320 k-points) on 16 vCPUs (Intel Xeon), summing to 1.9 min.", "BoltzTraP2, band interpolation and Boltzmann transport (16 atoms, 6 bands, 341 irreducible k-points): 9 s on 4 vCPUs (Intel Xeon).", "Together these used 32 vCPU-minutes."]}}